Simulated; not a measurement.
{"formula": "Ba6AgSi2", "space_group": "Immm", "property": "orbital make-up of the electronic states", "method": {"name": "r²SCAN, with Löwdin's projections of the states", "program": "our DFT code", "known_error": "In our tests on 61 crystals, our DFT code and VASP agreed within 0.05 eV on a centre and 1 point on a share nine times in ten, but another choice of orbitals often changes a share by 10 to 60% of itself, and typically moves a centre by 0.1 eV, or by 0.3 for an early metal's d and 0.7 for a metal's p."}, "notes": ["Our DFT code projects the states on free atoms' orbitals, made orthogonal by Löwdin's method, and our own script averages over energy, so counts and shares are approximate.", "The remaining notes are on the crystal's structure and ground state.", "r²SCAN can give a metal moments that are too large, or that the real one lacks, and can choose the wrong order."], "structure": {"cell": {"a": 11.226, "b": 11.553, "c": 11.841}, "sites": [["Ba", "8l", 0, 0.3119, 0.3195], ["Ba", "8m", 0.1961, 0, 0.2176], ["Ba", "8n", 0.1818, 0.2945, 0], ["Ag", "2a", 0, 0, 0], ["Ag", "2c", 0.5, 0.5, 0], ["Si", "4e", 0.3874, 0, 0], ["Si", "4j", 0.5, 0, 0.3969]], "relaxed_in": "r²SCAN", "starting_structure": "a calculated one from the Alexandria database"}, "values": {"filled_shells": null, "shares_at_the_fermi_level_percent": null}, "ground_state": {"method": "r²SCAN", "program": "our DFT code", "energy_above_hull_meV_per_atom": 71, "magnetic_order": "ferromagnetic"}, "notes_on_the_results": {"notes": ["A run for this analysis departs from the ground state's: a moment differs by 0.21 μB. So one of the two isn't converged, or they are in different states. For that reason its figures, which follow, don't count as the crystal's values. Filled states per atom, of the shells that this analysis covers, with their centre, and in brackets their mean energies around the 10% and the 90% mark: Ba 5p, 6.0 electrons at −14.34 eV (−14.67 to −14.00); Ag 4d, 9.9 electrons at −4.58 eV (−4.90 to −4.35); Si 3p, 4.0 electrons at −1.47 eV (−4.56 to −0.49). Energies are from the Fermi level, and states are counted down to −12 eV, or −17 for Ba 5p and Si 3p. A shell may have gaps between its marks, and a little weight in a distant band can pull either one far out.", "A run for this analysis departs from the ground state's: a moment differs by 0.21 μB. So one of the two isn't converged, or they are in different states. For that reason its figures, which follow, don't count as the crystal's values. States at the Fermi level, per eV and per atom of each element: Ba 5d 0.319, Ag 4d 0.004 and Si 3p 0.112. So the states there are 65% Ba 5d, 8% Si 3p and 27% in other orbitals. The d shell of Ba is wide enough to take in part of its neighbours' states, so its share can be too high. All the states, of both spins, per eV and atom: 0.326 at the Fermi level. Below it they average 0.675 over 0.3 eV and 0.682 over 1.5 eV, and above it 0.846 and 1.015. Averaged over about 0.1 eV, the curve that gives those means has 0.768 at its own Fermi level, so the figures at the Fermi level depend much on how the states are smeared and sampled. Within 1.5 eV of the Fermi level, and averaged over about 0.1 eV, that density is highest (1.44) at +1.35 eV. It is lowest (0.048) at −1.30 eV."]}, "run_times": {"this_property": ["Our DFT code, r²SCAN single point with density of states, 8 runs (18 atoms, 8×8×8 k-mesh for the density of states, spin-polarised): from 3.9 min (5×5×5 k-mesh) to 6.4 min (7×7×7 k-mesh) on 16 vCPUs (AMD EPYC), summing to 41 min.", "Of these, the runs added for the analysis of the shells (methods run: r²SCAN) used 5.3 vCPU-hours.", "Of these, the runs added for the analysis of the Fermi level (methods run: r²SCAN) used 5.7 vCPU-hours.", "A calculation may also rest on runs that weren't added for it."]}}